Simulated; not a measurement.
{"formula": "SrAu2Al2", "space_group": "I4/mmm", "property": "plasma frequency and Fermi velocity", "method": {"name": "r²SCAN", "program": "The DFT code and BoltzTraP2 26.3.1", "known_error": "In our tests on 28 metals, its plasma frequencies missed the measured ones by 13% in the median and were mostly too high, most of all in the magnets Fe and FeSn, at 1.7 and 2.6 times the measured."}, "notes": ["BoltzTraP2 interpolated the bands from 180 irreducible k-points. The sums over the Fermi surface are at 300 K, without spin–orbit coupling. The plasma frequency is Drude's, unscreened. All electrons are taken to have one mean free path λ, which isn't calculated. Correlations that make electrons heavier are left out."], "structure": {"cell": {"a": 4.353, "c": 11.326}, "sites": [["Sr", "2a", 0, 0, 0], ["Au", "4e", 0, 0, 0.3729], ["Al", "4d", 0, 0.5, 0.25]], "relaxed_in": "r²SCAN", "starting_structure": "a calculated one from the Open Quantum Materials Database"}, "values": {"plasma_frequency_eV": 5.76, "rms_fermi_velocity_1e5_m_per_s": 7.48, "resistivity_times_mean_free_path_1e-16_ohm_m2": 12.0, "lowest_plasma_frequency_eV": 4.4, "highest_plasma_frequency_eV": 6.33, "resistivity_times_mean_free_path_along_best_axis_1e-16_ohm_m2": 9.96, "resistivity_times_mean_free_path_along_worst_axis_1e-16_ohm_m2": 20.4}, "ground_state": {"method": "r²SCAN", "program": "dft", "energy_above_hull_meV_per_atom": 0, "magnetic_order": "none"}, "notes_on_the_results": {"notes": ["The plasma frequency is 6.33 eV in the ab plane and 4.40 along c, with a root mean square of 5.76. On their own k-mesh, these sums have 0.49 states per eV and atom at the Fermi level.", "The resistivity times λ is 9.96 × 10⁻¹⁶ Ω m² in the ab plane and 20.4 along c, with a harmonic mean of 12.0."]}, "run_times": {"this_property": ["r²SCAN single point with band energies, 3 runs (5 atoms, 400 k-points): from 19 s (bands at 87 k-points) to 26 s (bands at 320 k-points) on 4 vCPUs (Intel Xeon), summing to 71 s.", "BoltzTraP2, band interpolation and Boltzmann transport, 2 runs (5 atoms, 5 bands): 9 s (87 irreducible k-points) and 9 s (180 irreducible k-points) on 4 vCPUs (AMD EPYC).", "Together these used 5.9 vCPU-minutes."]}}